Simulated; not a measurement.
{"formula": "Na4GeO4", "space_group": "P-1", "property": "electronic permittivity and Born charges", "method": {"name": "HSE06 perturbation theory, with the ions held, on the structure from r²SCAN", "program": "dft", "known_error": "In our tests of HSE06 on 19 crystals without moments, the electronic permittivity was typically 2% from the measured one, and at worst 35% too low."}, "notes": ["Those differ slightly, which adds to the error of any difference between the runs, and can by itself fail a check.", "The indices and the reflectance, at normal incidence, hold well below the gap and above the vibrations, and the polarisability is by Clausius and Mossotti's relation. A single permittivity is a mean over directions, and the single index and the reflectance follow from the mean electronic permittivity. The principal indices are listed lowest first, and the birefringence is their spread.", "Tensors have x along a and y in the plane of a and b, and a Born tensor is that of the atom at its site's listed position, with a row for each direction of the field. An element's sites are numbered in the structure's order.", "The structure's stability wasn't tested in HSE06.", "The remaining notes are on the crystal's structure and ground state.", "The gap in r²SCAN is typically 20 to 30% too narrow, by our tests."], "caution": "Some of these results are doubtful; see the notes after them.", "values": {"electronic_permittivity": 2.46, "refractive_index": 1.57, "principal_refractive_indices": [1.565, 1.569, 1.575], "birefringence": 0.01, "reflectance_below_the_gap": 0.049, "electronic_polarisability_Å3_per_formula_unit": 9.46, "electronic_permittivity_tensor": [[2.45, 0, 0], [0, 2.47, 0.01], [0, 0.01, 2.47]], "born_charges_e": [{"site": "Na1", "mean": 1.05, "tensor": [[1.15, -0.05, 0.06], [-0.08, 0.97, -0.01], [0.05, -0.03, 1.03]]}, {"site": "Na2", "mean": 1.05, "tensor": [[1.04, -0.06, 0], [-0.07, 1.09, 0], [-0.05, -0.03, 1.02]]}, {"site": "Na3", "mean": 1.02, "tensor": [[1.05, 0.02, -0.04], [0.03, 1.01, -0.03], [0.04, 0.03, 0.99]]}, {"site": "Na4", "mean": 0.99, "tensor": [[0.87, 0.11, -0.02], [0.13, 1.06, 0.04], [-0.04, 0.02, 1.04]]}, {"site": "Ge", "mean": 2.64, "tensor": [[2.56, 0.02, 0.03], [0.03, 2.64, 0.06], [0.02, 0.06, 2.71]]}, {"site": "O1", "mean": -1.67, "tensor": [[-1.9, -0.41, 0.18], [-0.42, -1.64, 0.1], [0.21, 0.14, -1.48]]}, {"site": "O2", "mean": -1.69, "tensor": [[-1.46, 0.17, -0.18], [0.23, -1.9, 0.38], [-0.16, 0.35, -1.71]]}, {"site": "O3", "mean": -1.7, "tensor": [[-1.75, 0.34, 0.25], [0.28, -1.67, -0.31], [0.24, -0.25, -1.67]]}, {"site": "O4", "mean": -1.69, "tensor": [[-1.55, -0.15, -0.29], [-0.13, -1.58, -0.23], [-0.32, -0.29, -1.94]]}]}, "structure": {"cell": {"a": 5.664, "b": 5.673, "c": 8.563, "alpha": 81.3, "beta": 71.41, "gamma": 68.08}, "sites": [["Na", "2i", 0.0197, 0.2661, 0.4353], ["Na", "2i", 0.1065, 0.7288, 0.1792], ["Na", "2i", 0.2593, 0.2432, 0.013], ["Na", "2i", 0.4483, 0.2399, 0.6038], ["Ge", "2i", 0.343, 0.721, 0.755], ["O", "2i", 0.1401, 0.5305, 0.8047], ["O", "2i", 0.2042, 0.9741, 0.6239], ["O", "2i", 0.3373, 0.4702, 0.3613], ["O", "2i", 0.3518, 0.846, 0.9273]], "relaxed_in": "r²SCAN", "starting_structure": "a calculated one from the Materials Project"}, "ground_state": {"method": "r²SCAN", "program": "dft", "energy_above_hull_meV_per_atom": 0, "magnetic_order": "none"}, "notes_on_the_results": {"notes": ["The field's k-mesh was a little too coarse. So HSE06's response is corrected by two thirds of the change that r²SCAN shows from that mesh to a converged one, since HSE06's electronic permittivity changed by about that share in our tests. Uncorrected, the mean electronic permittivity is 2.45."]}, "run_times": {"this_property": ["HSE06 single point (18 atoms, 12 k-points): 9 s on 16 vCPUs (AMD EPYC).", "HSE06 DFPT permittivity and Born charges with their ground state (18 atoms, 12 k-points): 5.0 min on 16 vCPUs (AMD EPYC).", "r²SCAN DFPT permittivity and Born charges with their ground state (18 atoms, 12 k-points): 38 s on 16 vCPUs (Intel Xeon).", "r²SCAN DFPT permittivity and Born charges with their ground state (18 atoms, 48 k-points, further k-points of its own for the field's response): 29 s on 16 vCPUs (AMD EPYC).", "Together these used 1.7 vCPU-hours."]}}